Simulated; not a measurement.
{"formula": "Pd2IrSe2", "space_group": "Ibam", "property": "plasma frequency and Fermi velocity", "method": {"name": "r²SCAN", "program": "The DFT code and BoltzTraP2 26.3.1", "known_error": "In our tests on 28 metals, its plasma frequencies missed the measured ones by 13% in the median and were mostly too high, most of all in the magnets Fe and FeSn, at 1.7 and 2.6 times the measured."}, "notes": ["BoltzTraP2 interpolated the bands from 1337 irreducible k-points. The sums over the Fermi surface are at 300 K, without spin–orbit coupling. The plasma frequency is Drude's, unscreened. All electrons are taken to have one mean free path λ, which isn't calculated. Correlations that make electrons heavier are left out."], "structure": {"cell": {"a": 6.094, "b": 10.446, "c": 5.418}, "sites": [["Pd", "8j", 0.1231, 0.3864, 0], ["Ir", "4a", 0, 0, 0.25], ["Se", "8j", 0.2241, 0.1466, 0]], "relaxed_in": "r²SCAN", "starting_structure": "a calculated one from the Alexandria database"}, "values": {"plasma_frequency_eV": 3.22, "rms_fermi_velocity_1e5_m_per_s": 4.46, "resistivity_times_mean_free_path_1e-16_ohm_m2": 22.4, "lowest_plasma_frequency_eV": 3.17, "highest_plasma_frequency_eV": 3.29, "resistivity_times_mean_free_path_along_best_axis_1e-16_ohm_m2": 20.0, "resistivity_times_mean_free_path_along_worst_axis_1e-16_ohm_m2": 25.3}, "ground_state": {"method": "r²SCAN", "program": "dft", "energy_above_hull_meV_per_atom": 126, "magnetic_order": "none"}, "notes_on_the_results": {"notes": ["The plasma frequency is 3.29 eV along b, 3.19 along c and 3.17 along a, with a root mean square of 3.22. On their own k-mesh, these sums have 0.34 states per eV and atom at the Fermi level.", "The resistivity times λ is 20.0 × 10⁻¹⁶ Ω m² along a, 22.4 along c and 25.3 along b, with a harmonic mean of 22.4."]}, "run_times": {"this_property": ["r²SCAN single point with band energies (10 atoms, 256 k-points, bands at 77 k-points): 56 s on 4 vCPUs (Intel Xeon).", "r²SCAN single point with band energies, 6 runs (10 atoms, 256 k-points): from 17 s (bands at 195 k-points) to 41 s (bands at 1,337 k-points) on 16 vCPUs (Intel Xeon), summing to 3.2 min.", "BoltzTraP2, band interpolation and Boltzmann transport, 4 runs (10 atoms, 5 bands): from 5 s (195 irreducible k-points) to 10 s (1,337 irreducible k-points) on 4 vCPUs (Intel Xeon), summing to 28 s.", "Together these used 57 vCPU-minutes."]}}